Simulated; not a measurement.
{"formula": "GdAt2Cl", "space_group": "C2/m", "property": "electric field gradients and quadrupole couplings", "method": {"name": "r²SCAN+rVV10", "program": "dft", "known_error": "In our tests on 74 crystals, none a known magnet or with a U, 83 quadrupole couplings lay typically 10% from the measured ones, but small ones can be far off, and in four salts with nearly degenerate d orbitals Fe's Mössbauer splittings were mostly 1.6 to 3 times too large."}, "notes": ["The gradients are for atoms at rest. Vzz is the tensor's principal value of largest size. A coupling is the size of eQVzz/h, for the isotope's tabulated quadrupole moment Q (Stone, IAEA, INDC(NDS)-0833, 2021).", "Spin–orbit coupling is left out, which can move the gradients at and beside Gd and At. In our tests it moved some heavy elements' by next to nothing, and Bi's in Bi₂Se₃ by over half.", "The gradient at Gd is less sure than the known error says: in our tests on three metals, Gd's was 0.4 to 1.6 times the measured one.", "We haven't compared a gradient at At with measurement, so the known error doesn't cover it.", "The gradients are those of the magnetic state, whose order, uneven filling of the orbitals or slight distortion can give a site a gradient or an asymmetry that the structure's symmetry forbids. Where it makes a site's atoms differ, the largest is given. An NQR line leaves out the hyperfine field of that order, which would split it.", "The remaining notes are on the crystal's structure and ground state.", "Nearly all the compounds of At from which the hull is built are copies of like elements' compounds, so a missing competing phase is likelier than usual.", "Spin–orbit coupling, left out unless a result names it, is strong in At. In our r²SCAN tests it raised four astatides' formation energies by 0.2 eV per At atom, lowered KAtF₄'s by as much, and narrowed the astatides' gaps by up to 0.9 eV.", "The gap in r²SCAN+rVV10 is typically 20 to 30% too narrow, by our tests.", "With spin–orbit coupling a gap in r²SCAN+rVV10 is usually too narrow, so it needn't be nearer the real one than the gap without.", "r²SCAN+rVV10 can choose the wrong magnetic order, or give one to a crystal that really has none."], "caution": "Some of these results are doubtful; see the notes after them.", "values": {"sites": {"Gd": {"Vzz_1e21_V_per_m2": -4.21, "asymmetry": 0.88, "isotope": "155Gd", "quadrupole_coupling_size_MHz": 129, "highest_NQR_line_MHz": 72.5}, "At": {"Vzz_1e21_V_per_m2": -32.7, "asymmetry": 0.19}, "Cl": {"Vzz_1e21_V_per_m2": -3.65, "asymmetry": 0.56, "Vzz_axis": "at 89° to its shortest bond (to Gd)", "isotope": "35Cl", "quadrupole_coupling_size_MHz": 7.21, "highest_NQR_line_MHz": 3.79}}}, "structure": {"cell": {"a": 7.669, "b": 12.645, "c": 7.481, "beta": 108.51}, "sites": [["Gd", "4g", 0, 0.1597, 0], ["At", "8j", 0.2509, 0.1664, 0.7406], ["Cl", "4i", 0.1895, 0, 0.209]], "relaxed_in": "r²SCAN+rVV10", "starting_structure": "a guess, made by putting other elements into another crystal's structure, with its cell estimated from like compounds, by learned potentials and a fit to DFT's volumes"}, "ground_state": {"method": "r²SCAN+rVV10", "program": "dft", "energy_above_hull_meV_per_atom": 45, "magnetic_order": "antiferromagnetic"}, "notes_on_the_results": {"notes": ["By Löwdin's projections, Cl's p orbital along the axis of Vzz holds 1.86 electrons, and the two across it 1.78 each on average. These counts move charge from anions to cations, so they compare only between sites with like neighbours, and to about 0.03 electron. In our tests an imbalance of under 0.2 electron followed the gradient poorly.", "Where the asymmetry is near 1, Vzz's sign and axis say little."]}, "run_times": {"this_property": ["r²SCAN+rVV10 single point with electric field gradients (8 atoms, 5×5×5 k-mesh, spin-polarised): 97 s on 16 vCPUs (Intel Xeon).", "r²SCAN+rVV10 single point (8 atoms, 5×5×5 k-mesh, spin-polarised): 99 s on 16 vCPUs (Intel Xeon).", "Together these used 52 vCPU-minutes."]}}